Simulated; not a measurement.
{"formula": "TlGaF4", "space_group": "C2/c", "property": "effective masses", "method": {"name": "r²SCAN without spin–orbit coupling or phonons, as the bare bands' conductivity masses, averaged over each edge's carriers at 300 K", "program": "The DFT code and BoltzTraP2 26.3.1", "known_error": "We have no test on bands as narrow as its holes', whose masses depend strongly on the functional, and whose real carriers often hop as small polarons, while in our tests the electrons' masses of 12 semiconductors were 8% off HSE06's."}, "notes": ["A carrier's mass is the harmonic mean over directions.", "The distance to the next band is the least at one k-point, among the states within 0.1 eV of the edge.", "Spin–orbit coupling on its heavy atoms can change the masses markedly.", "Coordinates of k are in the reciprocal axes of the conventional cell.", "The remaining notes are on the crystal's structure and ground state.", "Without spin–orbit coupling, the gap in r²SCAN of a halide of Tl or Pb is typically about 10% too narrow.", "With spin–orbit coupling a gap in r²SCAN is usually too narrow, so it needn't be nearer the real one than the gap without."], "caution": "Some of these results are doubtful; see the notes after them.", "values": {"electron_mass_mₑ": 0.54, "electron_masses_by_direction_mₑ": {"at 8° from the normal to the bc plane": 0.51, "along b": 0.55, "at 8° from c": 0.58}, "electron_density_of_states_mass_mₑ": 0.54, "effective_density_of_conduction_states_at_300_K_per_cm3": 9.9e+18, "conduction_bottom_at": "zone-boundary point k = (1, 0, 0)", "distance_to_the_next_conduction_band_eV": 1.15, "hole_mass_mₑ": 5.6, "hole_masses_by_direction_mₑ": {"at 4° from c": 3.4, "along b": 5.2, "at 4° from the normal to the bc plane": 20}, "hole_density_of_states_mass_mₑ": 15, "effective_density_of_valence_states_at_300_K_per_cm3": 1.5e+21, "valence_top_at": "near k = (0.06, 0.42, −0.31)", "distance_to_the_next_valence_band_eV": 0.05}, "structure": {"cell": {"a": 13.716, "b": 5.214, "c": 5.244, "beta": 112.25}, "sites": [["Tl", "4e", 0, 0.2353, 0.25], ["Ga", "4c", 0.25, 0.25, 0], ["F", "8f", 0.1094, 0.3322, 0.8428], ["F", "8f", 0.22, 0.0548, 0.2732]], "relaxed_in": "r²SCAN", "starting_structure": "a calculated one, made by putting other elements into a structure from the Materials Project or the Crystallography Open Database and relaxing it with the learned potential PET-OMat"}, "ground_state": {"method": "r²SCAN", "program": "dft", "energy_above_hull_meV_per_atom": 0, "magnetic_order": "none"}, "notes_on_the_results": {"notes": ["HSE06 puts the valence top at zone-boundary point k = (1, 0, 0), so the holes' masses may differ from these."]}, "run_times": {"this_property": ["r²SCAN single point with band energies, 2 runs (12 atoms, 60 k-points): 4 s (bands at 1 k-point) and 17 s (bands at 86 k-points) on 4 vCPUs (AMD EPYC).", "r²SCAN single point with band energies, 4 runs (12 atoms, 60 k-points): from 10 s (bands at 264 k-points) to 18 s (bands at 320 k-points) on 16 vCPUs (AMD EPYC), summing to 49 s.", "BoltzTraP2, band interpolation and Boltzmann transport (12 atoms, 4 bands, 598 irreducible k-points): 5 s on 4 vCPUs (AMD EPYC).", "Together these used 15 vCPU-minutes."]}}